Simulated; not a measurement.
{"material": "amorphous SiO₂/largely crystalline HfO₂ with an oxide layer of 50% La and 50% W, at 10.9×10¹⁴ cations/cm²", "family": "thinner and thicker dipole layers between amorphous silica and largely crystalline hafnia", "design": {"dopant": "W", "codopant": "La", "share": 50, "cations": 12}, "added_cations_1e14_per_cm2": {"La": 5.44, "W": 5.44}, "method": "Learned potentials made this structure. NEP89 quenched the two films, and PET-MAD relaxed them, and then, with every mass set to 25 u, melted the middle of the stack at 5000 K, held it at 3200 K for 4.5 ps, cooled it to 1400 K in 9 ps and then to 100 K, and relaxed it. r²SCAN at 500 eV (PAW, Γ point, dipole correction) then relaxed it for up to 12 steps, towards 0.12 eV/Å. Atoms tagged 0 stayed where the potentials put them, and those tagged 2 moved as one body. The undoped stacks' and crystalline oxides' values were calculated beforehand in the DFT code, with the same PAW files. A threshold shift is the vacuum step of a blank, which is the same stack with a layer of HfO₂, less this stack's. The blank's layer has as many cations as this one. What HSE06 adds to the blank is taken from a blank with eight. No cell was tested for whether bonds still join the silica to the hafnia.", "check_against_measurements": "At this dose the method failed its check. With La, Al and Y, mean shifts from the blank were 0.37 V off, where predicting no shift gives 0.29, though the three came out in the measured order. From the stack with no layer, which wasn't the check's zero, they were 0.20 V off. The measured values were interpolated or scaled from other doses, and the other elements and quantities are unchecked at this one. Measured with La alone, in other stacks: −55 mV for each 10¹⁴/cm² (Suarez-Segovia et al., IEEE Electron Device Letters), and −0.35 V from a cap of unknown dose (Sato et al., VLSI Symposium 2008). No measured shift was compared for W.", "limits": "There is no silicon channel, gate metal or fixed charge, and the layer was put at the interface by hand. The potentials have no explicit long-range electrostatics. PET-MAD's energies favour large dipoles more than r²SCAN's do, so it probably exaggerates differences between layers. The slab's free faces can set its gap. The melt's height is fixed by an assumed volume for each oxide, which the added thickness mostly repeats.", "note": "This is one small glass. Its step scatters from glass to glass by 0.6 to 1.2 V, depending on the layer, so only the mean of many is a prediction. A state's shares are as the DFT code divides it among the atoms, and another division would give other shares.", "zero_of_the_shifts": "The blank only adds HfO₂ to HfO₂, which should shift nothing, yet its vacuum step lies 0.41 ± 0.05 V from that of the stack with no layer, for an unknown cause. So the zero of these shifts is unsure by about that much, and those from the blank were mostly more negative than the measured ones.", "threshold_shift_of_all_cells_V": {"mean": -0.725, "standard_error": 0.071, "cells": 125, "mean_from_the_stack_with_no_layer": -0.318}, "r2SCAN": {"vacuum_step_hafnia_less_silica_eV": -0.666, "slab_gap_eV": 3.427, "highest_filled_state_shares": {"O": 0.95, "Si": 0.0, "Hf": 0.04, "La": 0.0, "W": 0.0}, "lowest_empty_state_shares": {"O": 0.4, "Si": 0.01, "Hf": 0.02, "La": 0.05, "W": 0.52}, "threshold_shift_V": -1.051, "largest_force_left_eV_per_angstrom": 0.059, "dopants": {"La": {"effective_coordination_number": 5.9, "oxygen_bond_angstrom": 2.446, "share_of_its_oxygens_on_Si": 0.23, "share_of_its_oxygens_on_Hf": 0.35}, "W": {"effective_coordination_number": 4.22, "oxygen_bond_angstrom": 1.808, "share_of_its_oxygens_on_Si": 0.04, "share_of_its_oxygens_on_Hf": 0.42}}, "Si_O_Si_bridges": 45, "oxygens_on_one_Si": 6, "O_O_bonds": 0}, "structure_from_the_learned_potentials": {"cell_angstrom": [10.5, 10.5, 32.0], "elements": "O O Si O O O O O O Si Si Si Si O O Si O Si O O O Si Si O O Si O O Si O O O O Si O Si Si O O Si O O O O O O O O Si O O O Si O O O O Si Si Si Si O Si Si O O O O O Si O O Hf O O Hf O Hf Hf O O O Hf Hf O O Hf O Hf O Hf O O O Hf O Hf O O O O O Hf O O O O O O O O O O O O O O O O Hf O O Hf Hf O O O Hf O O Hf Hf O O O Hf O O Hf Hf O Hf Hf Hf La O O W O W La O W O O La O La O O O O O O O O O O O W O La W O O La W O O O O O O", "tags": "110010010100100011101110111010101001111001101001011001010110000100111010212121212121211122222212111112212222111211112111111211222211222212212122111111111111111111111111111111111111111", "positions_angstrom": [[10.13, 4.603, 10.981], [4.574, 8.743, 9.905], [0.344, 5.976, 6.239], [9.718, 9.804, 5.428], [2.794, 2.227, 8.912], [4.152, 6.838, 7.926], [7.251, 0.693, 5.312], [7.882, 5.287, 12.014], [0.529, 8.757, 7.546], [5.857, 9.27, 10.787], [0.458, 9.596, 8.918], [3.5, 6.407, 6.499], [4.201, 4.588, 11.603], [6.832, 5.11, 6.789], [0.654, 3.058, 7.971], [5.507, 4.121, 6.657], [6.94, 10.013, 9.829], [9.734, 8.725, 11.458], [8.178, 5.565, 9.295], [6.113, 8.684, 7.932], [0.499, 2.247, 10.506], [4.137, 3.064, 9.308], [8.908, 5.679, 10.792], [4.323, 5.068, 6.042], [1.832, 9.276, 9.81], [2.177, 9.522, 11.373], [8.04, 7.284, 21.211], [5.189, 3.599, 8.165], [1.187, 2.044, 9.056], [5.562, 2.706, 5.785], [4.173, 6.123, 12.06], [8.28, 10.356, 7.515], [5.988, 8.009, 11.822], [6.818, 10.139, 8.198], [4.544, 0.043, 5.395], [9.978, 3.053, 11.497], [4.402, 1.139, 11.722], [7.808, 10.111, 16.73], [9.728, 9.336, 9.931], [5.759, 1.071, 5.949], [3.595, 9.379, 7.546], [3.143, 3.724, 12.406], [5.733, 4.027, 11.657], [9.48, 6.137, 7.169], [10.442, 2.536, 12.97], [8.721, 3.647, 7.519], [3.735, 7.748, 5.537], [10.046, 5.222, 16.816], [0.486, 8.895, 5.912], [8.322, 2.809, 11.443], [9.513, 7.138, 11.161], [1.92, 6.02, 6.717], [4.563, 8.34, 8.35], [5.403, 10.4, 11.808], [1.916, 9.595, 5.467], [3.765, 4.455, 10.04], [0.292, 7.362, 5.343], [4.516, 7.6, 12.508], [6.131, 1.837, 14.204], [8.717, 0.44, 6.044], [3.476, 9.358, 5.918], [0.119, 4.393, 5.76], [10.071, 3.192, 6.754], [7.223, 3.803, 12.208], [9.642, 1.796, 6.042], [0.574, 0.648, 8.542], [3.178, 8.508, 12.148], [0.726, 9.213, 12.09], [4.729, 1.739, 13.233], [8.234, 5.179, 7.656], [8.769, 9.349, 12.57], [5.866, 0.78, 7.545], [6.649, 5.931, 25.162], [2.634, 8.532, 22.594], [4.9, 7.044, 24.87], [3.495, 3.824, 19.302], [6.648, 4.558, 26.634], [5.016, 4.975, 22.198], [1.402, 3.267, 26.262], [10.149, 6.032, 20.477], [3.151, 4.558, 26.632], [6.6, 1.037, 23.127], [8.401, 8.517, 26.257], [6.827, 3.288, 19.168], [1.403, 9.772, 24.675], [6.652, 8.265, 23.163], [8.648, 5.107, 21.772], [2.465, 4.352, 21.004], [3.149, 5.931, 25.159], [3.15, 9.808, 26.634], [10.15, 0.684, 25.158], [10.15, 4.56, 26.634], [3.15, 2.117, 26.688], [6.65, 7.367, 26.686], [8.562, 8.383, 22.904], [1.402, 4.522, 24.678], [9.584, 7.846, 19.879], [0.999, 1.345, 21.136], [8.042, 9.886, 21.495], [1.548, 3.41, 18.394], [9.837, 6.328, 23.068], [8.398, 4.522, 24.679], [8.401, 3.267, 26.261], [5.503, 2.033, 15.699], [10.15, 2.119, 26.686], [3.149, 7.366, 26.684], [4.9, 1.796, 24.871], [10.15, 7.37, 26.685], [9.132, 3.184, 22.106], [6.389, 10.394, 19.279], [5.768, 7.069, 16.509], [8.399, 9.772, 24.674], [6.824, 5.31, 22.837], [10.056, 0.416, 23.068], [2.518, 7.0, 19.756], [5.014, 9.74, 21.591], [8.4, 7.046, 24.87], [3.541, 6.086, 23.071], [3.407, 1.982, 20.359], [6.442, 8.573, 20.564], [2.786, 1.707, 16.396], [6.751, 2.041, 20.859], [1.339, 10.05, 22.266], [6.65, 0.681, 25.161], [5.192, 4.332, 20.219], [4.343, 3.022, 22.502], [10.15, 9.81, 26.627], [1.401, 8.517, 26.258], [4.9, 9.769, 24.676], [1.402, 1.798, 24.871], [8.374, 1.371, 22.274], [2.354, 2.576, 21.985], [4.901, 4.52, 24.676], [6.651, 2.117, 26.687], [6.651, 9.808, 26.632], [4.901, 8.515, 26.26], [10.472, 8.582, 21.632], [8.4, 1.798, 24.87], [3.15, 0.681, 25.162], [4.591, 8.164, 22.939], [1.4, 7.047, 24.869], [5.13, 1.263, 21.736], [10.149, 5.932, 25.162], [4.901, 3.266, 26.26], [6.618, 8.77, 14.992], [9.761, 10.095, 19.034], [4.631, 7.902, 14.078], [4.33, 1.12, 16.969], [1.078, 6.976, 15.238], [0.637, 3.843, 16.813], [9.692, 0.427, 14.068], [5.196, 7.039, 21.391], [5.296, 5.371, 16.67], [6.638, 4.411, 17.404], [2.856, 0.532, 11.642], [2.534, 8.928, 14.993], [2.528, 8.424, 17.381], [1.276, 0.917, 18.848], [2.068, 9.612, 20.158], [8.119, 1.764, 18.517], [1.785, 4.207, 15.55], [4.885, 2.467, 18.238], [1.529, 0.296, 14.257], [4.879, 4.777, 15.111], [2.988, 0.801, 22.906], [3.845, 5.152, 17.771], [10.334, 7.543, 18.013], [7.83, 8.436, 18.987], [4.881, 8.288, 19.12], [3.118, 8.501, 19.05], [4.678, 10.089, 15.999], [1.461, 6.474, 21.934], [7.995, 10.419, 18.45], [8.579, 7.332, 15.455], [10.468, 9.264, 15.85], [2.224, 2.492, 13.936], [10.18, 7.518, 16.2], [3.564, 0.123, 18.326], [7.083, 0.541, 14.195], [7.914, 4.589, 20.001], [4.773, 1.991, 10.398], [10.363, 2.318, 16.353], [7.014, 3.124, 13.684]]}, "structure_after_r2SCAN": {"cell_angstrom": [10.5, 10.5, 32.0], "elements": "O O Si O O O O O O Si Si Si Si O O Si O Si O O O Si Si O O Si O O Si O O O O Si O Si Si O O Si O O O O O O O O Si O O O Si O O O O Si Si Si Si O Si Si O O O O O Si O O Hf O O Hf O Hf Hf O O O Hf Hf O O Hf O Hf O Hf O O O Hf O Hf O O O O O Hf O O O O O O O O O O O O O O O O Hf O O Hf Hf O O O Hf O O Hf Hf O O O Hf O O Hf Hf O Hf Hf Hf La O O W O W La O W O O La O La O O O O O O O O O O O W O La W O O La W O O O O O O", "tags": "110010010100100011101110111010101001111001101001011001010110000100111010212121212121211122222212111112212222111211112111111211222211222212212122111111111111111111111111111111111111111", "positions_angstrom": [[10.061, 4.695, 10.911], [4.573, 8.727, 9.906], [0.344, 5.976, 6.239], [9.718, 9.804, 5.428], [2.763, 2.222, 8.909], [4.152, 6.838, 7.926], [7.251, 0.693, 5.312], [7.809, 5.365, 11.98], [0.529, 8.757, 7.546], [5.815, 9.318, 10.804], [0.458, 9.596, 8.918], [3.5, 6.407, 6.499], [4.111, 4.676, 11.491], [6.832, 5.11, 6.789], [0.654, 3.058, 7.971], [5.507, 4.121, 6.657], [6.911, 10.033, 9.835], [9.673, 8.813, 11.452], [8.124, 5.62, 9.266], [6.113, 8.684, 7.932], [0.41, 2.297, 10.482], [4.09, 3.096, 9.274], [8.837, 5.77, 10.769], [4.323, 5.068, 6.042], [1.828, 9.255, 9.772], [2.115, 9.563, 11.327], [7.739, 7.574, 20.934], [5.189, 3.599, 8.165], [1.157, 2.048, 9.067], [5.562, 2.706, 5.785], [4.078, 6.219, 11.921], [8.28, 10.356, 7.515], [5.926, 8.105, 11.906], [6.818, 10.139, 8.198], [4.544, 0.043, 5.395], [9.873, 3.151, 11.422], [4.295, 1.204, 11.667], [7.761, 10.436, 16.463], [9.711, 9.374, 9.906], [5.759, 1.071, 5.949], [3.595, 9.379, 7.546], [3.056, 3.802, 12.28], [5.653, 4.144, 11.524], [9.48, 6.137, 7.169], [10.284, 2.713, 12.925], [8.721, 3.647, 7.519], [3.735, 7.748, 5.537], [9.747, 5.413, 16.514], [0.486, 8.895, 5.912], [8.219, 2.91, 11.325], [9.402, 7.229, 11.169], [1.92, 6.02, 6.717], [4.563, 8.34, 8.35], [5.298, 10.47, 11.766], [1.916, 9.595, 5.467], [3.672, 4.509, 9.93], [0.292, 7.362, 5.343], [4.421, 7.648, 12.496], [5.964, 1.969, 14.119], [8.717, 0.44, 6.044], [3.476, 9.358, 5.918], [0.119, 4.393, 5.76], [10.071, 3.192, 6.754], [7.124, 3.892, 12.108], [9.642, 1.796, 6.042], [0.574, 0.648, 8.542], [3.13, 8.596, 12.112], [0.695, 9.2, 12.053], [4.569, 1.835, 13.166], [8.234, 5.179, 7.656], [8.717, 9.519, 12.51], [5.866, 0.78, 7.545], [6.324, 6.208, 24.878], [2.331, 8.82, 22.352], [4.576, 7.321, 24.587], [3.22, 4.094, 19.058], [6.323, 4.835, 26.35], [4.693, 5.255, 21.919], [1.077, 3.544, 25.978], [9.838, 6.273, 20.235], [2.826, 4.835, 26.349], [6.278, 1.29, 22.85], [8.076, 8.794, 25.974], [6.571, 3.512, 18.936], [1.078, 10.049, 24.391], [6.345, 8.604, 22.836], [8.324, 5.388, 21.508], [2.163, 4.638, 20.761], [2.824, 6.208, 24.876], [2.825, 10.085, 26.35], [9.826, 0.961, 24.874], [9.825, 4.837, 26.351], [2.826, 2.394, 26.405], [6.326, 7.644, 26.403], [8.259, 8.687, 22.609], [1.077, 4.799, 24.394], [9.298, 8.092, 19.6], [0.671, 1.628, 20.899], [7.73, 10.19, 21.151], [1.246, 3.695, 18.168], [9.513, 6.598, 22.806], [8.074, 4.799, 24.395], [8.076, 3.544, 25.978], [5.365, 2.211, 15.612], [9.826, 2.396, 26.402], [2.825, 7.644, 26.401], [4.576, 2.073, 24.588], [9.826, 7.647, 26.402], [8.794, 3.45, 21.797], [6.11, 10.664, 18.84], [5.634, 7.231, 16.424], [8.074, 10.049, 24.39], [6.492, 5.599, 22.575], [9.709, 0.655, 22.786], [2.224, 7.26, 19.53], [4.69, 10.016, 21.271], [8.075, 7.324, 24.586], [3.227, 6.37, 22.797], [3.055, 2.27, 20.098], [6.131, 8.848, 20.26], [2.626, 1.934, 16.268], [6.392, 2.27, 20.598], [1.018, 10.318, 21.993], [6.325, 0.958, 24.878], [4.9, 4.607, 19.969], [4.003, 3.307, 22.243], [9.825, 10.087, 26.344], [1.077, 8.794, 25.974], [4.575, 10.046, 24.393], [1.077, 2.076, 24.587], [8.038, 1.634, 21.972], [2.021, 2.873, 21.729], [4.576, 4.797, 24.392], [6.326, 2.394, 26.404], [6.326, 10.085, 26.349], [4.576, 8.792, 25.976], [10.164, 8.848, 21.37], [8.075, 2.075, 24.586], [2.825, 0.958, 24.878], [4.281, 8.442, 22.653], [1.075, 7.324, 24.586], [4.778, 1.53, 21.515], [9.824, 6.209, 24.878], [4.576, 3.543, 25.976], [6.41, 8.923, 14.871], [9.554, 10.286, 18.807], [4.445, 7.932, 14.067], [4.149, 1.292, 16.86], [0.834, 7.096, 14.998], [0.374, 4.061, 16.565], [9.451, 0.663, 14.082], [4.896, 7.317, 21.12], [5.125, 5.54, 16.427], [6.452, 4.546, 17.139], [2.757, 0.59, 11.549], [2.26, 9.055, 14.797], [2.193, 8.696, 17.184], [1.027, 1.188, 18.626], [1.775, 9.868, 19.948], [7.984, 2.032, 18.389], [1.576, 4.438, 15.364], [4.649, 2.701, 18.087], [1.327, 0.482, 14.134], [4.797, 5.036, 14.811], [2.685, 1.089, 22.628], [3.622, 5.313, 17.456], [10.051, 7.682, 17.765], [7.568, 8.723, 18.713], [4.599, 8.514, 18.837], [2.836, 8.762, 18.832], [4.451, 10.283, 15.851], [1.142, 6.75, 21.692], [7.806, 10.694, 18.203], [8.327, 7.492, 15.202], [10.255, 9.386, 15.633], [2.063, 2.639, 13.845], [9.929, 7.637, 15.956], [3.316, 0.33, 18.197], [6.885, 0.661, 14.059], [7.554, 4.897, 19.76], [4.735, 2.052, 10.371], [10.174, 2.491, 16.098], [6.883, 3.219, 13.577]]}, "run_times": ["melt and quench of 2 cells with the learned potential PET-MAD, 64 runs (183 atoms): 2,870 to 6,989 s each on 4 vCPUs (AMD EPYC, Intel Xeon).", "r²SCAN relaxation, 127 runs (183 atoms): 169 to 1,057 s each on 16 vCPUs (AMD EPYC, Intel Xeon).", "HSE06 single point, 3 runs (183 atoms): 567 to 1,254 s each on 16 vCPUs (AMD EPYC, Intel Xeon)."]}